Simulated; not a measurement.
{"material": "amorphous Zr₀.₇Al₀.₃O₁.₈₅ on Ge", "family": "amorphous insulators on silicon, germanium and other cubic channels", "design": {"channel": "Ge", "host": "Zr", "guest": "Al", "share": 0.3, "nitrogen": 0}, "what": "one cell of amorphous Zr₀.₇Al₀.₃O₁.₈₅", "formula": "Al12Zr28O74", "method": "Quenched from the melt with the learned potential PET-MAD, which also gave the vibrations, and relaxed with its cell in r²SCAN (our DFT code). The gap with vibrations is from one snapshot, so its difference from the gap at rest is noisy. A gap is at Γ. It passes over one filled level for every 20 anions, and up to as many empty ones that are spread over fewer than ten atoms. The optical permittivity is from r²SCAN in VASP.", "check_against_measurements": {"summary": "This method failed its check, against internal photoemission from one group on 12 channels and photoemission from seven groups on silicon. Between channels, a change in the insulator's conduction edge over the channel's valence edge was 0.68 eV off (root mean square), where 0.5 was allowed and predicting no change gives 0.70. A change of insulator was 0.69 eV off for electrons, against 0.64, and 0.87 for holes, against 0.92. Without silica, both were about twice as far off as predicting no change. Against internal photoemission, the conduction edges of insulators other than silica lay 0.5 eV too low on silicon, on average, and 0.5 eV too high on germanium. Barriers for holes were 0.7 eV too high on average, and Al₂O₃'s and HfO₂'s on silicon 0.9 to 2.3 eV too high. Nine of the alloy channels weren't compared, SiGe among them. The channel's gap, which the barrier for electrons subtracts, is unchecked, as are the density, the permittivity and the bonds.", "properties": {}}, "caveats": ["By our own rule, a cell is partly crystallised if its cations' strongest Bragg peak is over half a perfect crystal's. Glassy ones have 0.15 to 0.4 of it, and some lie between.", "The hybrid's gaps of these glasses can miss those of real films by about 2 eV either way. Silica's is 9.9 eV against a measured 8.9 (Afanas'ev and Stesmans, 2000)."], "quench_ps": 14.4, "partly_crystallised": false, "density_g_cm3": 4.824, "optical_permittivity_zz": 4.182, "gap_ev": {"r2scan": 4.334, "hse06": 5.446, "dielectric_dependent_pbe0": 6.107, "dielectric_dependent_pbe0_with_vibrations": 5.989}, "cations": {"Al": {"anions_around": 4.583, "median_bond_angstrom": 1.802}, "Zr": {"anions_around": 6.75, "median_bond_angstrom": 2.141}}, "largest_force_left_ev_angstrom": 0.041, "structure_from_learned_potential": {"lattice_angstrom": [[11.195, 0.0, 0.0], [0.0, 11.195, 0.0], [0.0, 0.0, 11.195]], "sites_fractional": [["O", 0.58, 0.0483, 0.3125], ["O", 0.712, 0.1354, 0.5115], ["O", 0.6473, 0.6371, 0.0735], ["Zr", 0.8375, 0.0013, 0.5292], ["Al", 0.7405, 0.2854, 0.1009], ["O", 0.6012, 0.2643, 0.6956], ["O", 0.2455, 0.8141, 0.8594], ["Zr", 0.9211, 0.0362, 0.1933], ["Zr", 0.434, 0.5504, 0.8095], ["O", 0.0771, 0.4865, 0.741], ["Al", 0.0514, 0.4927, 0.3465], ["O", 0.0605, 0.1065, 0.0485], ["O", 0.1837, 0.728, 0.6526], ["Al", 0.3013, 0.5303, 0.2701], ["Zr", 0.4023, 0.8034, 0.3716], ["Al", 0.7889, 0.4104, 0.3456], ["Zr", 0.1099, 0.6523, 0.8142], ["O", 0.8502, 0.4366, 0.6624], ["Zr", 0.5252, 0.4776, 0.5165], ["O", 0.7208, 0.2868, 0.257], ["O", 0.9483, 0.8871, 0.6255], ["O", 0.2493, 0.2826, 0.0046], ["Zr", 0.1297, 0.2561, 0.1495], ["Zr", 0.4059, 0.2253, 0.6788], ["O", 0.6994, 0.54, 0.3379], ["O", 0.6154, 0.3031, 0.0048], ["O", 0.2516, 0.1749, 0.5156], ["Al", 0.6191, 0.4803, 0.0181], ["O", 0.0278, 0.0979, 0.4761], ["Zr", 0.9211, 0.1697, 0.8887], ["O", 0.6479, 0.5769, 0.618], ["O", 0.0396, 0.2656, 0.8037], ["O", 0.0324, 0.5446, 0.4939], ["O", 0.9548, 0.6829, 0.1309], ["O", 0.0078, 0.8111, 0.878], ["Zr", 0.9403, 0.512, 0.068], ["Zr", 0.3123, 0.2879, 0.3811], ["O", 0.2441, 0.1439, 0.2602], ["O", 0.7034, 0.8817, 0.5347], ["O", 0.8949, 0.1331, 0.664], ["O", 0.1892, 0.9693, 0.5992], ["O", 0.8759, 0.3239, 0.4473], ["O", 0.0969, 0.5456, 0.9687], ["Zr", 0.078, 0.7753, 0.2408], ["O", 0.7603, 0.8188, 0.9749], ["O", 0.0666, 0.0311, 0.8112], ["O", 0.4623, 0.1333, 0.0647], ["O", 0.2447, 0.2701, 0.7346], ["O", 0.9495, 0.6623, 0.6893], ["O", 0.7107, 0.7522, 0.7536], ["Zr", 0.3118, 0.8738, 0.6917], ["Zr", 0.1564, 0.3845, 0.8787], ["O", 0.394, 0.6543, 0.2475], ["O", 0.8439, 0.0022, 0.8618], ["Zr", 0.7713, 0.2726, 0.6281], ["O", 0.3874, 0.0375, 0.7487], ["O", 0.9837, 0.1943, 0.2569], ["O", 0.1524, 0.5892, 0.2729], ["O", 0.122, 0.3457, 0.3449], ["Al", 0.4369, 0.0754, 0.9076], ["Zr", 0.5838, 0.6213, 0.2398], ["O", 0.9743, 0.7593, 0.3851], ["Al", 0.0015, 0.4443, 0.613], ["O", 0.6671, 0.3671, 0.4766], ["O", 0.5328, 0.8941, 0.9676], ["O", 0.5005, 0.6537, 0.4607], ["O", 0.4395, 0.6749, 0.9673], ["O", 0.9675, 0.8983, 0.0805], ["O", 0.3599, 0.4639, 0.4053], ["O", 0.6392, 0.5446, 0.8638], ["O", 0.0582, 0.3063, 0.5662], ["O", 0.5979, 0.7989, 0.3047], ["Zr", 0.61, 0.7334, 0.9147], ["Zr", 0.6046, 0.215, 0.3861], ["Zr", 0.4143, 0.0585, 0.2214], ["Zr", 0.1093, 0.1595, 0.6537], ["O", 0.3047, 0.9988, 0.9809], ["O", 0.0725, 0.9588, 0.2756], ["Al", 0.6155, 0.2402, 0.8538], ["Zr", 0.1874, 0.0044, 0.416], ["O", 0.3645, 0.9894, 0.3884], ["Al", 0.9051, 0.7641, 0.0009], ["O", 0.9236, 0.4666, 0.2582], ["Al", 0.0079, 0.2468, 0.415], ["O", 0.4305, 0.845, 0.5565], ["O", 0.8758, 0.6161, 0.9201], ["O", 0.7393, 0.9686, 0.1586], ["Al", 0.684, 0.9292, 0.3016], ["Zr", 0.1268, 0.9479, 0.9748], ["O", 0.8165, 0.1538, 0.0518], ["Zr", 0.7891, 0.5872, 0.7528], ["O", 0.4565, 0.2419, 0.2708], ["O", 0.4784, 0.7274, 0.7506], ["O", 0.8308, 0.9806, 0.3511], ["O", 0.462, 0.2692, 0.4973], ["O", 0.7788, 0.262, 0.8309], ["O", 0.7778, 0.4332, 0.0602], ["O", 0.6023, 0.0838, 0.8758], ["Zr", 0.3602, 0.8189, 0.0244], ["O", 0.0193, 0.3437, 0.0308], ["O", 0.4351, 0.4369, 0.6657], ["O", 0.1885, 0.8115, 0.0898], ["Zr", 0.0356, 0.7302, 0.547], ["Zr", 0.4246, 0.3197, 0.0727], ["Al", 0.9523, 0.9232, 0.7769], ["O", 0.5335, 0.4557, 0.1609], ["O", 0.2642, 0.5422, 0.8285], ["O", 0.4571, 0.4478, 0.9522], ["Zr", 0.7054, 0.9888, 0.9852], ["O", 0.446, 0.2343, 0.8584], ["O", 0.4052, 0.8822, 0.1909], ["O", 0.2159, 0.8094, 0.3869], ["O", 0.287, 0.3882, 0.196], ["Zr", 0.5917, 0.7541, 0.6005]]}, "structure_after_r2scan": {"lattice_angstrom": [[11.115, -0.079, -0.008], [-0.079, 11.405, -0.04], [-0.008, -0.04, 11.031]], "sites_fractional": [["O", 0.5768, 0.0491, 0.3031], ["O", 0.716, 0.1362, 0.5043], ["O", 0.6524, 0.6343, 0.0759], ["Zr", 0.8354, 0.0001, 0.5313], ["Al", 0.7454, 0.2865, 0.0951], ["O", 0.5979, 0.2561, 0.6924], ["O", 0.2613, 0.8423, 0.8686], ["Zr", 0.923, 0.0344, 0.1925], ["Zr", 0.4285, 0.5506, 0.8077], ["O", 0.0537, 0.4772, 0.753], ["Al", 0.051, 0.4911, 0.349], ["O", 0.0602, 0.1074, 0.0507], ["O", 0.1799, 0.7339, 0.6671], ["Al", 0.302, 0.5296, 0.2675], ["Zr", 0.4016, 0.8062, 0.3723], ["Al", 0.7849, 0.4111, 0.3486], ["Zr", 0.0942, 0.6397, 0.8154], ["O", 0.8423, 0.4335, 0.6599], ["Zr", 0.5314, 0.4803, 0.509], ["O", 0.7205, 0.2896, 0.2535], ["O", 0.9514, 0.8851, 0.6204], ["O", 0.2494, 0.2783, 0.0042], ["Zr", 0.1271, 0.2572, 0.1501], ["Zr", 0.4047, 0.2311, 0.676], ["O", 0.6868, 0.5345, 0.3472], ["O", 0.6174, 0.3101, 0.0003], ["O", 0.2556, 0.1764, 0.5208], ["Al", 0.6231, 0.4801, 0.018], ["O", 0.03, 0.1022, 0.4757], ["Zr", 0.9175, 0.1601, 0.8807], ["O", 0.6528, 0.5799, 0.6111], ["O", 0.0453, 0.2567, 0.812], ["O", 0.0397, 0.5428, 0.4989], ["O", 0.9574, 0.6869, 0.1299], ["O", 0.0145, 0.8089, 0.8757], ["Zr", 0.9453, 0.5159, 0.071], ["Zr", 0.3128, 0.2896, 0.3802], ["O", 0.2383, 0.1445, 0.2636], ["O", 0.6999, 0.8877, 0.5473], ["O", 0.8976, 0.1338, 0.6656], ["O", 0.1878, 0.9711, 0.5994], ["O", 0.8807, 0.3319, 0.4486], ["O", 0.1075, 0.5467, 0.9761], ["Zr", 0.0813, 0.7721, 0.2447], ["O", 0.7622, 0.8146, 0.9758], ["O", 0.0684, 0.0278, 0.8125], ["O", 0.4741, 0.1414, 0.0655], ["O", 0.2464, 0.2824, 0.7348], ["O", 0.9463, 0.6602, 0.6826], ["O", 0.7126, 0.7474, 0.7547], ["Zr", 0.3095, 0.88, 0.693], ["Zr", 0.1597, 0.3834, 0.8802], ["O", 0.3921, 0.6556, 0.2445], ["O", 0.8417, 0.9933, 0.8514], ["Zr", 0.7691, 0.2694, 0.6264], ["O", 0.3765, 0.0446, 0.7559], ["O", 0.9785, 0.1932, 0.258], ["O", 0.1521, 0.586, 0.2723], ["O", 0.1199, 0.3463, 0.3447], ["Al", 0.4322, 0.0835, 0.9115], ["Zr", 0.5819, 0.6231, 0.2417], ["O", 0.9702, 0.7504, 0.384], ["Al", 0.9953, 0.4393, 0.6105], ["O", 0.6679, 0.362, 0.4759], ["O", 0.5368, 0.8864, 0.9699], ["O", 0.4981, 0.6569, 0.4598], ["O", 0.4381, 0.6718, 0.9699], ["O", 0.9683, 0.9026, 0.0732], ["O", 0.3635, 0.4637, 0.4023], ["O", 0.6402, 0.5435, 0.8638], ["O", 0.0595, 0.3055, 0.5703], ["O", 0.6011, 0.7997, 0.3055], ["Zr", 0.6116, 0.7283, 0.9158], ["Zr", 0.6025, 0.2119, 0.3794], ["Zr", 0.4018, 0.0572, 0.2082], ["Zr", 0.111, 0.161, 0.6558], ["O", 0.3112, 0.0081, 0.0148], ["O", 0.071, 0.9537, 0.2782], ["Al", 0.6146, 0.2365, 0.8529], ["Zr", 0.1867, 0.0076, 0.4172], ["O", 0.3618, 0.9895, 0.3844], ["Al", 0.9091, 0.766, 0.9989], ["O", 0.9188, 0.4734, 0.2621], ["Al", 0.0066, 0.2472, 0.4152], ["O", 0.4325, 0.8487, 0.5589], ["O", 0.8896, 0.6176, 0.9155], ["O", 0.7426, 0.9708, 0.1533], ["Al", 0.6802, 0.9327, 0.2941], ["Zr", 0.1317, 0.9514, 0.9794], ["O", 0.8148, 0.154, 0.0449], ["Zr", 0.7875, 0.5847, 0.7478], ["O", 0.4514, 0.2387, 0.2677], ["O", 0.4803, 0.722, 0.751], ["O", 0.8283, 0.9759, 0.3516], ["O", 0.4623, 0.2706, 0.4937], ["O", 0.7777, 0.2569, 0.8262], ["O", 0.7831, 0.4337, 0.0565], ["O", 0.5981, 0.0823, 0.8759], ["Zr", 0.3625, 0.8149, 0.0278], ["O", 0.0232, 0.3508, 0.0377], ["O", 0.4449, 0.4376, 0.6634], ["O", 0.1886, 0.8124, 0.0923], ["Zr", 0.0394, 0.7306, 0.5455], ["Zr", 0.4264, 0.3209, 0.0709], ["Al", 0.9582, 0.9167, 0.7748], ["O", 0.5322, 0.4581, 0.1598], ["O", 0.2559, 0.5404, 0.8118], ["O", 0.4488, 0.448, 0.9484], ["Zr", 0.704, 0.983, 0.9785], ["O", 0.4457, 0.2367, 0.8607], ["O", 0.41, 0.8808, 0.1947], ["O", 0.2128, 0.8066, 0.3944], ["O", 0.2863, 0.388, 0.1953], ["Zr", 0.5913, 0.754, 0.6012]]}, "run_times": ["r²SCAN and HSE06 on the channel's crystal in our DFT code (8 atoms): 44 s on 16 vCPUs (Intel Xeon).", "melt, quench and vibrations of the glass with PET-MAD, 6 runs (114 atoms): 1,701 to 1,749 s each on 4 vCPUs (AMD EPYC).", "r²SCAN relaxation of the glass in our DFT code, 6 runs (114 atoms): 88 to 669 s each on 16 vCPUs (AMD EPYC).", "levels of the glass in our DFT code, once with HSE06 and twice with dielectric-dependent PBE0, 6 runs (114 atoms): 209 to 320 s each on 16 vCPUs (AMD EPYC).", "melt and quench of the insulator on the channel with PET-MAD, 10 runs (235 atoms): 766 to 2,426 s each on 16 vCPUs (AMD EPYC, Intel Xeon).", "r²SCAN relaxation of the stack in our DFT code, 10 runs (235 atoms): 238 to 971 s each on 16 vCPUs (AMD EPYC, Intel Xeon)."]}